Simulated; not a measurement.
{"formula": "LaAg2Zn3", "space_group": "P6/mmm", "property": "plasma frequency and Fermi velocity", "method": {"name": "r²SCAN", "program": "The DFT code and BoltzTraP2 26.3.1", "known_error": "In our tests on 28 metals, its plasma frequencies missed the measured ones by 13% in the median and were mostly too high, most of all in the magnets Fe and FeSn, at 1.7 and 2.6 times the measured."}, "notes": ["BoltzTraP2 interpolated the bands from 363 irreducible k-points. The sums over the Fermi surface are at 300 K, without spin–orbit coupling. The plasma frequency is Drude's, unscreened. All electrons are taken to have one mean free path λ, which isn't calculated. Correlations that make electrons heavier are left out."], "structure": {"cell": {"a": 5.455, "c": 4.467}, "sites": [["La", "1a", 0, 0, 0], ["Ag", "2c", "1/3", "2/3", 0], ["Zn", "3g", 0.5, 0, 0.5]], "relaxed_in": "r²SCAN", "starting_structure": "a calculated one, made by putting other elements into a structure from the Materials Project or the Crystallography Open Database and relaxing it with the learned potential PET-OMat"}, "values": {"plasma_frequency_eV": 5.11, "rms_fermi_velocity_1e5_m_per_s": 6.44, "resistivity_times_mean_free_path_1e-16_ohm_m2": 12.9, "lowest_plasma_frequency_eV": 5.01, "highest_plasma_frequency_eV": 5.31, "resistivity_times_mean_free_path_along_best_axis_1e-16_ohm_m2": 12.8, "resistivity_times_mean_free_path_along_worst_axis_1e-16_ohm_m2": 13.1}, "ground_state": {"method": "r²SCAN", "program": "dft", "energy_above_hull_meV_per_atom": 0, "magnetic_order": "none"}, "notes_on_the_results": {"notes": ["The plasma frequency is 5.01 eV in the ab plane and 5.31 along c, with a root mean square of 5.11. On their own k-mesh, these sums have 0.46 states per eV and atom at the Fermi level.", "The resistivity times λ is 12.8 × 10⁻¹⁶ Ω m² in the ab plane and 13.1 along c, with a harmonic mean of 12.9."]}, "run_times": {"this_property": ["r²SCAN single point with band energies, 2 runs (6 atoms, 441 k-points): 8 s (bands at 72 k-points) and 10 s (bands at 152 k-points) on 4 vCPUs (AMD EPYC).", "r²SCAN single point with band energies, 3 runs (6 atoms, 441 k-points): from 7 s (bands at 363 k-points) to 9 s (bands at 320 k-points) on 16 vCPUs (AMD EPYC), summing to 24 s.", "BoltzTraP2, band interpolation and Boltzmann transport, 3 runs (6 atoms, 5 bands): from 9 s (363 irreducible k-points) to 13 s (72 irreducible k-points) on 4 vCPUs (AMD EPYC), summing to 34 s.", "Together these used 9.9 vCPU-minutes."]}}